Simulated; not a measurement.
{"formula": "Ba2SrAs4", "space_group": "Fdd2", "property": "point defect", "of": {"defect": "P on As's site", "site": ["As", "16b", 0.0819, 0, 0.0145]}, "method": {"name": "HSE06 supercell at one k-point, with the atoms held where r²SCAN+rVV10 left them after a search in PBEsol, and corrected for its size", "program": "VASP 6.6.1, with our DFT code for the band gap and the permittivities, and pydefect 0.10.1 for the correction"}, "notes": ["Charges from +2 to −2 were calculated, in a supercell of 56 atoms whose images lie 12.2 Å apart. There, at one mean-value k-point, away from Γ, VASP relaxed 18 defect structures with PBEsol, and then, with r²SCAN+rVV10, the best at each charge that the defect held. A relaxation stops, often at its first step in the second functional, once it is predicted to gain under 4 meV more in the first or 8 meV in the second, and that gain is counted. One that runs out of steps may have up to 50 meV left. The size correction (after Kumagai and Oba) uses a static permittivity of 13.5 to 18.7 by axis. Of two sites it is on the one that is lowest at a charge of 0, by 0.08 eV in PBEsol. Its other charges were started only there, and on another site its levels may differ.", "VASP then ran HSE06 on one of the defect's structures and on the perfect cell, with the atoms held. Those are the states that were stable in r²SCAN or might become so, and the hybrid hasn't tested any other charge. The valence-band top is the perfect cell's highest level, moved by r²SCAN's step from its k-point to the true top, and the gap of 1.2 eV is HSE06's by our DFT code.", "An electron that might trap itself beside it wasn't sought. Only the nearest neighbours are listed, so longer bonds may be left out."], "caution": "The crystal's structure or ground state is in some doubt; see the notes after the results.", "structure": {"cell": {"a": 15.409, "b": 18.753, "c": 6.078}, "sites": [["Ba", "16b", -0.0008, 0.168, 0], ["Sr", "8a", 0, 0, 0.5172], ["As", "16b", 0.0819, 0, 0.0145], ["As", "16b", 0.0943, 0.3287, 0.9967]], "relaxed_in": "r²SCAN+rVV10", "starting_structure": "a calculated one, made by putting other elements into a structure from the Materials Project or the Crystallography Open Database and relaxing it with the learned potential PET-OMat"}, "values": {"host_band_gap_eV": 1.18, "stable_charges": [0], "transition_levels": []}, "ground_state": {"method": "r²SCAN+rVV10", "program": "our DFT code", "energy_above_hull_meV_per_atom": 7, "magnetic_order": "none"}, "notes_on_the_results": {"notes": ["The defect is neutral at every Fermi level, with no level found in the gap. No positive state was found to be stable in the gap. No negative state was found to be stable in the gap.", "Counting from the valence-band top, the study from r²SCAN+rVV10's energies, in the same gap, has no level in the gap.", "At a charge of 0, it has 2 As at 2.37 to 2.41 Å, where As had 2 As at 2.47 to 2.52 Å.", "The remaining notes are on the crystal's structure and ground state.", "At its size, the gap in r²SCAN+rVV10 is typically 20 to 40% too narrow, by our tests, and can be under half the real one."], "on_the_method": {"known_error": "This sort of defect wasn't checked systematically, but donors' levels deeper than 0.1 eV were 0.3 eV from measured ones on average, and anion vacancies' 0.5 eV."}}, "run_times": {"this_property": ["Our DFT code, r²SCAN single point, 2 runs (14 atoms): 17 s (24 k-points) and 42 s (96 k-points) on 4 vCPUs (AMD EPYC).", "Our DFT code, r²SCAN single point with band energies (14 atoms, 48 k-points, bands at 88 k-points): 30 s on 16 vCPUs (AMD EPYC).", "Our DFT code, r²SCAN single point with band energies (14 atoms, 48 k-points, bands at 4 k-points): 28 s on 4 vCPUs (AMD EPYC).", "Our DFT code, HSE06 single point with band energies (14 atoms, 45 k-points, bands at 2 k-points): 4.7 min on 16 vCPUs (AMD EPYC).", "Our DFT code, r²SCAN single point with band energies (14 atoms, 75 k-points, bands at 4 k-points): 45 s on 4 vCPUs (Intel Xeon).", "Our DFT code, r²SCAN DFPT Γ-point phonons, permittivity and Born charges with their ground state (14 atoms, 48 k-points, further k-points of its own for the field's response): 2.4 min on 16 vCPUs (AMD EPYC).", "pydefect, finite-size charge corrections, 18 runs: 1 to 3 s each on 4 vCPUs, summing to 42 s.", "Its runs, timed or not, include those on the perfect crystal, and the semilocal search for the defect's structures."]}}